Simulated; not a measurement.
{"material": "amorphous Al₅₇Si₂₃Mg₂₀ oxide", "nominal_atomic_percent": {"Al": 22.66, "Mg": 7.95, "O": 60.24, "Si": 9.15}, "how_its_cells_were_made": "The learned potential PET-MAD-S 1.6 cooled 6 melts of about 98 atoms (starting temperature 3600 to 4500 K) at 80 to 98 K/ps, with its pressure corrected to DFT's, to 45% of their starting temperature, and then to 300 K in a few ps. VASP, in r²SCAN+rVV10 without spin, then relaxed each glass's atoms and volume at 0 K. Springs kept the hot anions from pairing. So fast a quench leaves more disorder than a real glass has, and the composition may really crystallise or unmix.", "cell": "Number 5 of 6. One cell's values scatter about the glass's.", "atoms_in_the_cell": {"Al": 22, "Mg": 8, "O": 59, "Si": 9}, "structure": {"method": "A learned potential's quench, last relaxed in r²SCAN+rVV10 by our DFT code.", "cubic_cell_side_angstrom": 10.3, "positions_angstrom": {"Al": [[0.63, 8.83, 6.07], [5.68, 5.89, 1.88], [3.55, 0.22, 0.75], [5.67, 10.27, 7.01], [2.19, 2.69, 2.02], [8.03, 7.55, 0.74], [3.98, 0.64, 3.55], [9.44, 1.9, 9.23], [7.48, 3.99, 0.56], [9.47, 5.77, 5.82], [6.77, 1.49, 2.57], [4.8, 5.31, 9.14], [1.76, 6.2, 5.15], [6.31, 0.72, 9.73], [4.41, 2.72, 7.85], [7.68, 2.05, 5.44], [1.09, 3.32, 6.77], [4.8, 2.99, 0.39], [2.02, 6.64, 9.48], [8.0, 6.39, 8.7], [6.61, 4.98, 6.96], [1.9, 3.53, 9.27]], "Mg": [[5.82, 8.78, 1.96], [10.29, 4.88, 0.31], [9.8, 2.51, 1.88], [6.79, 4.35, 4.21], [5.32, 8.06, 9.16], [8.51, 9.64, 8.52], [2.75, 0.96, 6.56], [1.47, 8.9, 2.98]], "O": [[10.2, 0.23, 9.26], [0.04, 9.5, 1.92], [5.09, 4.53, 3.16], [3.57, 2.42, 3.8], [9.98, 4.44, 2.28], [5.13, 4.27, 7.69], [1.55, 6.27, 0.88], [6.25, 6.27, 8.37], [9.19, 9.28, 6.58], [3.11, 4.96, 5.02], [1.23, 2.98, 0.56], [0.11, 7.2, 5.49], [8.37, 5.73, 7.14], [1.18, 8.12, 9.09], [0.95, 1.86, 3.05], [4.54, 7.77, 4.68], [1.49, 9.92, 7.28], [0.81, 9.96, 4.63], [1.23, 5.15, 8.95], [7.3, 3.49, 6.28], [3.45, 10.09, 5.03], [6.06, 5.72, 5.45], [2.63, 2.85, 7.7], [6.41, 9.66, 8.47], [8.37, 5.4, 10.08], [3.05, 9.95, 2.35], [7.08, 0.36, 5.91], [5.62, 0.24, 3.04], [3.58, 3.99, 9.79], [6.41, 2.29, 1.03], [0.68, 4.82, 5.93], [3.76, 6.74, 9.19], [2.32, 7.79, 5.95], [3.99, 6.54, 1.84], [7.73, 9.19, 1.41], [8.49, 1.1, 2.31], [4.69, 1.39, 6.76], [5.74, 4.6, 0.31], [3.64, 1.95, 1.28], [6.99, 8.12, 5.62], [1.83, 6.84, 3.42], [5.16, 9.9, 0.37], [9.33, 1.68, 5.0], [8.94, 3.02, 0.23], [6.87, 2.47, 3.96], [7.41, 4.81, 2.19], [4.5, 8.93, 7.06], [2.6, 4.4, 2.55], [6.26, 7.2, 0.68], [9.04, 6.89, 2.02], [2.52, 0.07, 9.68], [8.48, 9.38, 3.92], [0.19, 2.84, 8.21], [5.08, 1.93, 9.27], [8.48, 7.9, 9.37], [7.86, 1.21, 9.01], [1.45, 2.05, 5.6], [8.6, 5.4, 4.34], [6.37, 7.09, 3.17]], "Si": [[3.69, 8.63, 5.72], [1.27, 9.71, 8.91], [8.03, 9.35, 5.45], [8.86, 5.48, 2.73], [0.51, 1.28, 4.54], [6.03, 7.15, 4.73], [2.5, 6.07, 2.14], [8.88, 9.81, 2.38], [3.7, 4.07, 3.83]]}}, "density": {"method": "The volume that VASP's r²SCAN+rVV10 gave after the learned potential's quench.", "known_error": "It was 4% from the measured density (root mean square) in 45 oxide glasses and dense films.", "g_per_cm3": 3.02}, "thermal_conductivity": {"method": "Calculated by the harmonic theory of Allen and Feldman, in r²SCAN+rVV10 without spin, by our plane-wave PAW DFT code. That relaxed the cell's atoms again at its volume, to 0.003 eV/Å, and found its force constants by perturbation theory, at 500 eV and Γ. They were interpolated to 4×4×4 wavevectors, with the long-ranged forces of the Born charges. A mode's diffusivity sums its couplings to the others by the heat flux, and we gave that sum's delta function a Gaussian's standard deviation of 1.5 meV, which is four spacings of the lower half of the modes. The modes have Bose–Einstein statistics, and the structure is frozen at every temperature. Anharmonicity, the long free paths of sound waves, any electrons' heat and a film's interfaces are left out.", "known_error": "It usually reads low, and it failed its check on films. For about 55 bulk oxide glasses at room temperature, it gave a median 0.8 of the measured value, and 0.65 to 1.1 for eight in ten. About a quarter of those were measured as diffusivities, which we multiplied by our own heat capacities. For 19 oxide and nitride films the median was 0.8 too, but that range was 0.5 to 1.6, and it predicted the changes between one laboratory's films no better than assuming none. In–Zn and In–Ga–Zn oxides read 0.45 to 0.75, and no oxide of Hf or Zr could be checked. Other temperatures are nearly unchecked, and the cold values can be much lower still, as Si₃N₄'s was at 100 K.", "cautions": ["Some of these results are doubtful; see the notes after them."], "at_300_k_w_per_m_k": 1.37, "along_x_y_and_z_at_300_k_w_per_m_k": [1.39, 1.43, 1.27], "by_temperature_w_per_m_k": {"100 K": 0.559, "150 K": 0.863, "200 K": 1.09, "250 K": 1.25, "300 K": 1.37, "400 K": 1.52, "500 K": 1.6, "600 K": 1.66}, "notes_on_the_results": {"cautions": ["In this cell, halving or doubling the Gaussian changes the value at 100 K by 10%."]}}, "dielectric_response": {"method": "Perturbation theory in r²SCAN+rVV10 by our DFT code, on a shifted 2×2×2 mesh, with the ions' part from the harmonic modes at Γ. One soft mode can dominate that part in a cell.", "known_error": "These weren't themselves checked against measurements. In 356 oxide cells both constants were a median 2% above those of a method in VASP, whose static constant erred by about 25% against measured oxides. That one was 1.6 to 1.8 times too high for five of nine films with much La or Zr, and only 0.4 to 0.6 of the four highest measured constants, those of Nb₂O₅, SrTa₂O₆, LaLuO₃ and a bismuth borate.", "electronic_dielectric_constant": 2.7, "static_dielectric_constant": 8.16, "mean_born_charges_e": {"Al": 2.74, "Mg": 2.06, "O": -1.78, "Si": 3.15}}, "run_times": ["r²SCAN+rVV10 relaxation, perturbation theory with a field and Allen–Feldman sums in our DFT code (98 atoms): 345 s on 16 vCPUs (AMD EPYC)."]}